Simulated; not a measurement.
{"material": "amorphous Ge₂₆Te₆₇Se₇", "nominal_atomic_percent": {"Ge": 26.0, "Se": 7.0, "Te": 67.0}, "how_its_cells_were_made": "A learned potential (a NEP) cooled 6 melts of about 100 atoms (starting temperature 1200 K) at 0.7 K/ps, under 0.3 GPa, and another, PET-MAD, annealed them. VASP, in r²SCAN+rVV10 without spin, then relaxed each glass's atoms and volume at 0 K. The melts were cooled under a load, which was chosen to bring six trial glasses near their measured densities. So fast a quench leaves more disorder than a real glass has, and the composition may really crystallise or unmix.", "cell": "Number 1 of 6. One cell's values scatter about the glass's.", "atoms_in_the_cell": {"Ge": 26, "Se": 7, "Te": 67}, "structure": {"method": "A learned potential's quench, last relaxed in r²SCAN+rVV10 by our DFT code.", "cubic_cell_side_angstrom": 15.055, "positions_angstrom": {"Ge": [[6.56, 12.96, 3.86], [0.0, 0.33, 10.83], [6.31, 8.62, 1.93], [6.96, 5.53, 11.58], [9.58, 10.46, 0.99], [1.84, 4.92, 8.25], [11.69, 8.07, 7.33], [14.14, 4.39, 1.44], [0.61, 12.63, 13.6], [0.47, 0.15, 2.98], [11.97, 8.72, 10.82], [8.28, 14.93, 10.12], [12.89, 10.08, 13.95], [5.82, 5.36, 8.3], [9.23, 14.51, 1.21], [5.71, 5.42, 14.98], [14.62, 7.66, 3.73], [10.88, 12.84, 4.44], [12.56, 14.76, 4.52], [8.79, 14.43, 6.49], [13.18, 11.12, 5.5], [11.86, 6.15, 5.73], [2.62, 3.08, 1.1], [12.23, 0.09, 8.44], [14.0, 3.22, 3.73], [3.65, 7.16, 10.59]], "Se": [[11.67, 6.85, 9.42], [13.58, 9.56, 7.46], [14.9, 14.45, 5.15], [2.26, 0.47, 11.59], [3.65, 4.81, 9.91], [7.37, 4.05, 9.78], [5.37, 4.3, 12.9]], "Te": [[14.42, 5.53, 5.35], [4.37, 11.22, 4.19], [12.56, 9.23, 3.75], [14.99, 6.89, 1.28], [14.62, 11.21, 0.49], [10.32, 4.69, 7.26], [6.38, 7.93, 14.47], [6.23, 2.75, 2.69], [4.19, 10.18, 1.66], [9.18, 0.02, 3.98], [4.58, 1.66, 0.3], [3.29, 9.96, 12.98], [5.04, 10.29, 8.58], [1.58, 8.71, 4.99], [9.19, 6.11, 12.83], [9.35, 9.12, 7.2], [5.79, 9.01, 5.59], [8.42, 6.49, 6.29], [10.13, 0.54, 13.93], [7.8, 4.45, 1.13], [12.82, 10.98, 9.76], [4.97, 3.27, 6.7], [0.47, 3.01, 14.71], [11.17, 8.6, 0.16], [0.31, 6.74, 9.16], [13.8, 8.1, 12.54], [7.81, 3.58, 5.03], [7.79, 1.94, 13.58], [5.78, 11.88, 10.76], [2.57, 14.1, 14.61], [0.76, 11.37, 5.06], [3.16, 14.36, 5.91], [7.9, 1.33, 7.95], [6.89, 13.21, 0.88], [11.07, 12.57, 1.47], [13.78, 14.37, 12.91], [2.55, 7.32, 12.94], [2.43, 8.67, 8.87], [3.65, 1.28, 9.59], [11.77, 4.26, 0.32], [3.11, 5.22, 5.96], [11.53, 11.83, 12.36], [5.19, 0.18, 4.3], [7.86, 11.21, 14.21], [1.66, 2.47, 3.61], [10.43, 3.93, 11.56], [8.33, 9.75, 3.16], [14.11, 2.72, 10.13], [10.93, 6.09, 3.28], [14.69, 13.98, 8.69], [13.11, 0.68, 2.08], [6.53, 15.05, 12.09], [5.29, 7.02, 3.76], [9.71, 9.71, 11.82], [7.29, 12.31, 6.38], [12.01, 1.63, 6.28], [3.46, 5.58, 1.23], [2.0, 13.26, 2.1], [12.85, 4.19, 12.79], [6.2, 7.82, 10.59], [10.85, 13.06, 7.45], [4.3, 13.97, 8.38], [8.26, 12.31, 9.54], [10.77, 0.44, 10.88], [0.44, 2.8, 7.72], [1.36, 11.25, 11.5], [10.31, 3.4, 3.55]]}}, "density": {"method": "The volume that VASP's r²SCAN+rVV10 gave after the learned potential's quench.", "known_error": "It was about 4% under the measured density in 32 chalcogenide glasses and films.", "g_per_cm3": 5.35}, "thermal_conductivity": {"method": "Calculated by the harmonic theory of Allen and Feldman, in r²SCAN+rVV10 without spin, by our plane-wave PAW DFT code. That relaxed the cell's atoms again at its volume, to 0.003 eV/Å, and found its force constants by perturbation theory, at 300 eV and Γ. They were interpolated to 4×4×4 wavevectors. The long-ranged forces of the Born charges are left out in this cell, where the filled and empty levels at that k-point, which may be a defect's, lie within 0.5 eV, and the levels there are smeared by 0.05 eV. A mode's diffusivity sums its couplings to the others by the heat flux, and we gave that sum's delta function a Gaussian's standard deviation of 0.28 meV, which is four spacings of the lower half of the modes. The modes have Bose–Einstein statistics, and the structure is frozen at every temperature. Anharmonicity, the long free paths of sound waves, any electrons' heat and a film's interfaces are left out.", "known_error": "It usually reads low, and it failed its check on changes. For about 35 chalcogenide glasses and films at room temperature, it gave a median of about 0.75 of the measured value, and 0.6 to 1.15 for eight in ten. Most bulk selenides read about 0.7, as did Ge₂Sb₂Te₅, the best-measured film, while one laboratory's films and two Te-rich glasses mostly read high. It followed the changes among bulk Ge–Ga–Se glasses, but among like tellurides it did worse than assuming none. Other temperatures are unchecked, and many such glasses soften or crystallise below 600 K.", "at_300_k_w_per_m_k": 0.125, "along_x_y_and_z_at_300_k_w_per_m_k": [0.125, 0.117, 0.134], "by_temperature_w_per_m_k": {"100 K": 0.119, "150 K": 0.123, "200 K": 0.124, "250 K": 0.125, "300 K": 0.125, "400 K": 0.126, "500 K": 0.126, "600 K": 0.126}}, "run_times": ["r²SCAN+rVV10 relaxation, perturbation theory and Allen–Feldman sums in our DFT code (100 atoms): 3,071 s on 16 vCPUs (AMD EPYC)."]}